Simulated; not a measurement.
{"material": "amorphous Nb₀.₆Si₀.₄O₁.₉₇N₀.₂₂ on GaN", "family": "amorphous insulators on GaN and silicon carbide", "design": {"channel": "GaN", "host": "Nb", "guest": "Si", "share": 0.4, "nitrogen": 0.1}, "what": "one periodic stack of amorphous Nb₀.₆Si₀.₄O₁.₉₇N₀.₂₂ and GaN(0001), with two interfaces", "formula": "Ga120Nb21H18N129O76Si14", "method": "Quenched from the melt with the learned potential PET-MAD, and partly relaxed in r²SCAN with the channel's inner planes held. The barriers use this stack's line-up, HSE06 edges for the channel, and dielectric-dependent PBE0 edges for the vibrating glass. The channel is two mirrored halves, whose backs are capped with hydrogen and face each other across a gap.", "check_against_measurements": {"summary": "Barriers for holes were compared with 18 photoemission values from three groups, mostly of simple oxides on GaN. A change of insulator within one group's values was 0.63 eV off, against 1.03 eV for predicting no change, but among the metal oxides alone it was hardly better than predicting no change. Barriers for electrons failed the same check (1.6 eV off, no better than no change), and oxynitrides, the interface's own dipole and the other properties are unchecked.", "properties": {"barrier for holes": {"bar": "missed, with an error in a change of 0.63 eV, where 0.5 was allowed and predicting no change gives 1.03", "least_change_taken_as_resolved": "0.65 eV"}}, "failed": {"barrier for electrons": "an error in a change of 1.63 eV, against a bar of 0.50 and 1.60 for predicting no change"}}, "known_limit": "Against 12 measured cases on GaN and SiC, ten of this method's conduction edges were within about 0.8 eV, as often high as low. MgO's was about 3 eV too low, and that of an oxide of Al and Ti 1.5 eV too high. So a change in the barrier for electrons between insulators was no better than predicting none.", "caveats": ["By our own rule, a cell is partly crystallised if its cations' strongest Bragg peak is over half a perfect crystal's. Glassy ones have 0.15 to 0.4 of it, and some lie between.", "The hybrid's gaps of these glasses can miss those of real films by about 2 eV either way. Silica's is 9.9 eV against a measured 8.9 (Afanas'ev and Stesmans, 2000), and MgO's barriers on GaN are 2.3 eV for holes and 0.1 for electrons, against a measured 1.2 and 2.8 (Supardan and colleagues, 2019)."], "quench_ps": 13.8, "partly_crystallised": false, "strongest_bragg_peak_of_the_cations": 0.237, "barriers_ev": {"electrons": 0.974, "holes": 1.168}, "r2scan_gap_at_one_k_point_ev": 1.814, "largest_force_left_ev_angstrom": 0.036, "structure_from_learned_potential": {"lattice_angstrom": [[9.567, 5.524, 0.0], [-9.567, 5.524, 0.0], [0.0, 0.0, 47.305]], "sites_fractional": [["Ga", 0.0053, 0.5025, 0.5915], ["Ga", 0.1692, 0.8318, 0.5925], ["Ga", 0.0142, 0.0051, 0.5936], ["Ga", 0.1569, 0.3296, 0.5929], ["Ga", 0.3391, 0.6686, 0.5909], ["Ga", 0.3426, 0.1726, 0.5901], ["Ga", 0.5032, 0.5004, 0.594], ["Ga", 0.6702, 0.8354, 0.5928], ["Ga", 0.4998, 0.0009, 0.5945], ["Ga", 0.6793, 0.3429, 0.5941], ["Ga", 0.84, 0.6698, 0.5942], ["Ga", 0.8328, 0.1671, 0.5944], ["N", 0.1725, 0.6672, 0.5784], ["N", 0.3351, 0.0014, 0.5791], ["N", 0.1739, 0.1729, 0.5789], ["N", 0.3317, 0.494, 0.5803], ["N", 0.5063, 0.839, 0.5789], ["N", 0.5114, 0.3392, 0.5792], ["N", 0.6708, 0.6689, 0.5806], ["N", 0.8427, 0.0026, 0.5812], ["N", 0.6655, 0.17, 0.5807], ["N", 0.8383, 0.5046, 0.5787], ["N", 0.0041, 0.8357, 0.5796], ["N", 0.9946, 0.3319, 0.5783], ["Ga", 0.1672, 0.6666, 0.5377], ["Ga", 0.3338, 0.9997, 0.5382], ["Ga", 0.1671, 0.1674, 0.538], ["Ga", 0.333, 0.4982, 0.5386], ["Ga", 0.5012, 0.8349, 0.5381], ["Ga", 0.5026, 0.3348, 0.5382], ["Ga", 0.6676, 0.6669, 0.5389], ["Ga", 0.8351, 0.0008, 0.5391], ["Ga", 0.6662, 0.1673, 0.5391], ["Ga", 0.8334, 0.5003, 0.5381], ["Ga", 0.0003, 0.8335, 0.5385], ["Ga", 0.9988, 0.3329, 0.5379], ["N", 0.0, 0.5, 0.5247], ["N", 0.1667, 0.8333, 0.5247], ["N", 0.0, 0.0, 0.5247], ["N", 0.1667, 0.3333, 0.5247], ["N", 0.3333, 0.6667, 0.5247], ["N", 0.3333, 0.1667, 0.5247], ["N", 0.5, 0.5, 0.5247], ["N", 0.6667, 0.8333, 0.5247], ["N", 0.5, 0.0, 0.5247], ["N", 0.6667, 0.3333, 0.5247], ["N", 0.8333, 0.6667, 0.5247], ["N", 0.8333, 0.1667, 0.5247], ["Ga", 0.0, 0.5, 0.4833], ["Ga", 0.1667, 0.8333, 0.4833], ["Ga", 0.0, 0.0, 0.4833], ["Ga", 0.1667, 0.3333, 0.4833], ["Ga", 0.3333, 0.6667, 0.4833], ["Ga", 0.3333, 0.1667, 0.4833], ["Ga", 0.5, 0.5, 0.4833], ["Ga", 0.6667, 0.8333, 0.4833], ["Ga", 0.5, 0.0, 0.4833], ["Ga", 0.6667, 0.3333, 0.4833], ["Ga", 0.8333, 0.6667, 0.4833], ["Ga", 0.8333, 0.1667, 0.4833], ["N", 0.1667, 0.6667, 0.4698], ["N", 0.3333, 1.0, 0.4698], ["N", 0.1667, 0.1667, 0.4698], ["N", 0.3333, 0.5, 0.4698], ["N", 0.5, 0.8333, 0.4698], ["N", 0.5, 0.3333, 0.4698], ["N", 0.6667, 0.6667, 0.4698], ["N", 0.8333, 1.0, 0.4698], ["N", 0.6667, 0.1667, 0.4698], ["N", 0.8333, 0.5, 0.4698], ["N", 0.0, 0.8333, 0.4698], ["N", 1.0, 0.3333, 0.4698], ["Ga", 0.1667, 0.6667, 0.4284], ["Ga", 0.3333, 1.0, 0.4284], ["Ga", 0.1667, 0.1667, 0.4284], ["Ga", 0.3333, 0.5, 0.4284], ["Ga", 0.5, 0.8333, 0.4284], ["Ga", 0.5, 0.3333, 0.4284], ["Ga", 0.6667, 0.6667, 0.4284], ["Ga", 0.8333, 1.0, 0.4284], ["Ga", 0.6667, 0.1667, 0.4284], ["Ga", 0.8333, 0.5, 0.4284], ["Ga", 0.0, 0.8333, 0.4284], ["Ga", 1.0, 0.3333, 0.4284], ["N", 0.0, 0.5, 0.4149], ["N", 0.1667, 0.8333, 0.4149], ["N", 0.0, 0.0, 0.4149], ["N", 0.1667, 0.3333, 0.4149], ["N", 0.3333, 0.6667, 0.4149], ["N", 0.3333, 0.1667, 0.4149], ["N", 0.5, 0.5, 0.4149], ["N", 0.6667, 0.8333, 0.4149], ["N", 0.5, 0.0, 0.4149], ["N", 0.6667, 0.3333, 0.4149], ["N", 0.8333, 0.6667, 0.4149], ["N", 0.8333, 0.1667, 0.4149], ["Ga", 0.0, 0.5, 0.3735], ["Ga", 0.1667, 0.8333, 0.3735], ["Ga", 0.0, 0.0, 0.3735], ["Ga", 0.1667, 0.3333, 0.3735], ["Ga", 0.3333, 0.6667, 0.3735], ["Ga", 0.3333, 0.1667, 0.3735], ["Ga", 0.5, 0.5, 0.3735], ["Ga", 0.6667, 0.8333, 0.3735], ["Ga", 0.5, 0.0, 0.3735], ["Ga", 0.6667, 0.3333, 0.3735], ["Ga", 0.8333, 0.6667, 0.3735], ["Ga", 0.8333, 0.1667, 0.3735], ["N", 0.1667, 0.6667, 0.36], ["N", 0.3333, 1.0, 0.36], ["N", 0.1667, 0.1667, 0.36], ["N", 0.3333, 0.5, 0.36], ["N", 0.5, 0.8333, 0.36], ["N", 0.5, 0.3333, 0.36], ["N", 0.6667, 0.6667, 0.36], ["N", 0.8333, 1.0, 0.36], ["N", 0.6667, 0.1667, 0.36], ["N", 0.8333, 0.5, 0.36], ["N", 0.0, 0.8333, 0.36], ["N", 1.0, 0.3333, 0.36], ["H", 0.3333, 1.0, 0.3384], ["H", 0.1667, 0.1667, 0.3384], ["H", 0.3333, 0.5, 0.3384], ["H", 0.5, 0.8333, 0.3384], ["H", 0.6667, 0.6667, 0.3384], ["H", 0.6667, 0.1667, 0.3384], ["H", 0.8333, 0.5, 0.3384], ["H", 0.0, 0.8333, 0.3384], ["H", 1.0, 0.3333, 0.3384], ["Ga", 0.0005, 0.5143, 0.0022], ["Ga", 0.1549, 0.8182, 0.0002], ["Ga", 0.9996, 0.0005, 0.9994], ["Ga", 0.1647, 0.3399, 0.9981], ["Ga", 0.3369, 0.6752, 0.0015], ["Ga", 0.3304, 0.1655, 0.0066], ["Ga", 0.4961, 0.498, 0.9992], ["Ga", 0.671, 0.8352, 0.9971], ["Ga", 0.4997, 0.9987, 0.0007], ["Ga", 0.667, 0.3357, 0.9992], ["Ga", 0.8322, 0.6742, 0.9998], ["Ga", 0.8359, 0.1678, 0.9988], ["N", 0.1689, 0.6663, 0.0164], ["N", 0.3257, 0.9932, 0.0117], ["N", 0.1658, 0.172, 0.0133], ["N", 0.3315, 0.5033, 0.0128], ["N", 0.5066, 0.8378, 0.0141], ["N", 0.4987, 0.332, 0.0136], ["N", 0.6576, 0.6638, 0.0135], ["N", 0.8351, 0.0017, 0.013], ["N", 0.6691, 0.1703, 0.013], ["N", 0.8305, 0.5055, 0.0134], ["N", 0.0017, 0.8385, 0.0143], ["N", 0.9976, 0.3404, 0.012], ["Ga", 0.1673, 0.6665, 0.0564], ["Ga", 0.3323, 0.9971, 0.0552], ["Ga", 0.1645, 0.1671, 0.0553], ["Ga", 0.3333, 0.5005, 0.0544], ["Ga", 0.502, 0.8337, 0.0549], ["Ga", 0.5018, 0.3353, 0.0555], ["Ga", 0.6651, 0.6669, 0.0544], ["Ga", 0.8327, 0.9993, 0.0543], ["Ga", 0.6681, 0.1677, 0.0544], ["Ga", 0.8329, 0.5012, 0.055], ["Ga", 0.0001, 0.8342, 0.055], ["Ga", 0.9996, 0.3339, 0.0543], ["N", 0.0, 0.5, 0.0684], ["N", 0.1667, 0.8333, 0.0684], ["N", 0.0, 0.0, 0.0684], ["N", 0.1667, 0.3333, 0.0684], ["N", 0.3333, 0.6667, 0.0684], ["N", 0.3333, 0.1667, 0.0684], ["N", 0.5, 0.5, 0.0684], ["N", 0.6667, 0.8333, 0.0684], ["N", 0.5, 0.0, 0.0684], ["N", 0.6667, 0.3333, 0.0684], ["N", 0.8333, 0.6667, 0.0684], ["N", 0.8333, 0.1667, 0.0684], ["Ga", 0.0, 0.5, 0.1098], ["Ga", 0.1667, 0.8333, 0.1098], ["Ga", 0.0, 0.0, 0.1098], ["Ga", 0.1667, 0.3333, 0.1098], ["Ga", 0.3333, 0.6667, 0.1098], ["Ga", 0.3333, 0.1667, 0.1098], ["Ga", 0.5, 0.5, 0.1098], ["Ga", 0.6667, 0.8333, 0.1098], ["Ga", 0.5, 0.0, 0.1098], ["Ga", 0.6667, 0.3333, 0.1098], ["Ga", 0.8333, 0.6667, 0.1098], ["Ga", 0.8333, 0.1667, 0.1098], ["N", 0.1667, 0.6667, 0.1233], ["N", 0.3333, 1.0, 0.1233], ["N", 0.1667, 0.1667, 0.1233], ["N", 0.3333, 0.5, 0.1233], ["N", 0.5, 0.8333, 0.1233], ["N", 0.5, 0.3333, 0.1233], ["N", 0.6667, 0.6667, 0.1233], ["N", 0.8333, 1.0, 0.1233], ["N", 0.6667, 0.1667, 0.1233], ["N", 0.8333, 0.5, 0.1233], ["N", 0.0, 0.8333, 0.1233], ["N", 1.0, 0.3333, 0.1233], ["Ga", 0.1667, 0.6667, 0.1647], ["Ga", 0.3333, 1.0, 0.1647], ["Ga", 0.1667, 0.1667, 0.1647], ["Ga", 0.3333, 0.5, 0.1647], ["Ga", 0.5, 0.8333, 0.1647], ["Ga", 0.5, 0.3333, 0.1647], ["Ga", 0.6667, 0.6667, 0.1647], ["Ga", 0.8333, 1.0, 0.1647], ["Ga", 0.6667, 0.1667, 0.1647], ["Ga", 0.8333, 0.5, 0.1647], ["Ga", 0.0, 0.8333, 0.1647], ["Ga", 1.0, 0.3333, 0.1647], ["N", 0.0, 0.5, 0.1782], ["N", 0.1667, 0.8333, 0.1782], ["N", 0.0, 0.0, 0.1782], ["N", 0.1667, 0.3333, 0.1782], ["N", 0.3333, 0.6667, 0.1782], ["N", 0.3333, 0.1667, 0.1782], ["N", 0.5, 0.5, 0.1782], ["N", 0.6667, 0.8333, 0.1782], ["N", 0.5, 0.0, 0.1782], ["N", 0.6667, 0.3333, 0.1782], ["N", 0.8333, 0.6667, 0.1782], ["N", 0.8333, 0.1667, 0.1782], ["Ga", 0.0, 0.5, 0.2196], ["Ga", 0.1667, 0.8333, 0.2196], ["Ga", 0.0, 0.0, 0.2196], ["Ga", 0.1667, 0.3333, 0.2196], ["Ga", 0.3333, 0.6667, 0.2196], ["Ga", 0.3333, 0.1667, 0.2196], ["Ga", 0.5, 0.5, 0.2196], ["Ga", 0.6667, 0.8333, 0.2196], ["Ga", 0.5, 0.0, 0.2196], ["Ga", 0.6667, 0.3333, 0.2196], ["Ga", 0.8333, 0.6667, 0.2196], ["Ga", 0.8333, 0.1667, 0.2196], ["N", 0.1667, 0.6667, 0.2331], ["N", 0.3333, 1.0, 0.2331], ["N", 0.1667, 0.1667, 0.2331], ["N", 0.3333, 0.5, 0.2331], ["N", 0.5, 0.8333, 0.2331], ["N", 0.5, 0.3333, 0.2331], ["N", 0.6667, 0.6667, 0.2331], ["N", 0.8333, 1.0, 0.2331], ["N", 0.6667, 0.1667, 0.2331], ["N", 0.8333, 0.5, 0.2331], ["N", 0.0, 0.8333, 0.2331], ["N", 1.0, 0.3333, 0.2331], ["H", 0.3333, 1.0, 0.2547], ["H", 0.1667, 0.1667, 0.2547], ["H", 0.3333, 0.5, 0.2547], ["H", 0.5, 0.8333, 0.2547], ["H", 0.6667, 0.6667, 0.2547], ["H", 0.6667, 0.1667, 0.2547], ["H", 0.8333, 0.5, 0.2547], ["H", 0.0, 0.8333, 0.2547], ["H", 1.0, 0.3333, 0.2547], ["O", 0.1296, 0.2782, 0.8089], ["Si", 0.7408, 0.9942, 0.6505], ["Si", 0.0011, 0.6413, 0.7099], ["O", 0.1529, 0.4098, 0.8673], ["Si", 0.898, 0.543, 0.6453], ["O", 0.3887, 0.0428, 0.7243], ["O", 0.1377, 0.0273, 0.7158], ["O", 0.1998, 0.8475, 0.8333], ["O", 0.9389, 0.4774, 0.8772], ["O", 0.261, 0.5419, 0.7766], ["O", 0.1492, 0.234, 0.6758], ["Nb", 0.58, 0.3992, 0.6601], ["O", 0.3266, 0.7481, 0.9674], ["O", 0.1482, 0.1369, 0.7688], ["Si", 0.5242, 0.8908, 0.8827], ["Nb", 0.6908, 0.1727, 0.8351], ["Nb", 0.3426, 0.0222, 0.8486], ["O", 0.8903, 0.0602, 0.7786], ["O", 0.4425, 0.5966, 0.6811], ["Si", 0.55, 0.6201, 0.8846], ["O", 0.4544, 0.8554, 0.9182], ["O", 0.9072, 0.6624, 0.8443], ["O", 0.6275, 0.932, 0.6759], ["N", 0.8755, 0.2412, 0.8511], ["N", 0.6391, 0.0045, 0.8531], ["Nb", 0.0155, 0.3529, 0.7167], ["O", 0.1388, 0.7943, 0.7112], ["O", 0.8452, 0.1548, 0.9588], ["O", 0.8241, 0.9569, 0.8353], ["O", 0.8791, 0.6666, 0.6317], ["O", 0.9192, 0.4833, 0.9375], ["O", 0.6843, 0.3403, 0.8499], ["O", 0.3888, 0.3078, 0.6788], ["Nb", 0.8427, 0.0642, 0.8718], ["N", 0.6597, 0.6957, 0.9124], ["N", 0.2759, 0.9954, 0.6727], ["O", 0.0376, 0.6874, 0.9712], ["O", 0.1804, 0.4783, 0.6948], ["O", 0.4589, 0.9638, 0.6327], ["O", 0.1728, 0.7578, 0.7754], ["Nb", 0.6534, 0.0346, 0.9404], ["O", 0.4534, 0.4576, 0.961], ["Si", 0.008, 0.2149, 0.6589], ["Nb", 0.2315, 0.277, 0.8738], ["Nb", 0.5873, 0.1899, 0.7241], ["N", 0.0476, 0.1308, 0.8572], ["O", 0.812, 0.2935, 0.7294], ["O", 0.4087, 0.4645, 0.8902], ["O", 0.0114, 0.342, 0.7625], ["Si", 0.3178, 0.729, 0.9338], ["O", 0.0195, 0.0303, 0.9607], ["O", 0.181, 0.3244, 0.7311], ["O", 0.7327, 0.3974, 0.6363], ["Si", 0.827, 0.6916, 0.7541], ["O", 0.6461, 0.5777, 0.864], ["O", 0.5984, 0.2412, 0.6879], ["O", 0.8995, 0.0461, 0.6609], ["Nb", 0.2353, 0.1288, 0.6558], ["O", 0.1829, 0.8127, 0.6301], ["O", 0.949, 0.2477, 0.9011], ["O", 0.3174, 0.5867, 0.9256], ["O", 0.4865, 0.1023, 0.8232], ["Nb", 0.3148, 0.4171, 0.6979], ["O", 0.7019, 0.2192, 0.9245], ["Nb", 0.0264, 0.7374, 0.8148], ["Si", 0.239, 0.9617, 0.7082], ["O", 0.942, 0.7268, 0.9197], ["O", 0.5319, 0.4864, 0.6317], ["O", 0.6774, 0.535, 0.6822], ["O", 0.9499, 0.5745, 0.6788], ["O", 0.5698, 0.3257, 0.7458], ["O", 0.0183, 0.549, 0.8072], ["O", 0.7465, 0.1972, 0.7953], ["Si", 0.7489, 0.3772, 0.9336], ["O", 0.8771, 0.8531, 0.7457], ["O", 0.9017, 0.6877, 0.7825], ["O", 0.3357, 0.7898, 0.6728], ["O", 0.1703, 0.712, 0.9228], ["O", 0.0462, 0.5458, 0.7302], ["O", 0.0019, 0.5033, 0.6298], ["Nb", 0.8224, 0.8066, 0.9296], ["O", 0.9247, 0.1342, 0.7255], ["O", 0.4085, 0.9427, 0.8755], ["N", 0.3109, 0.1686, 0.8587], ["N", 0.9049, 0.9949, 0.9084], ["Nb", 0.9972, 0.0635, 0.8193], ["O", 0.76, 0.1202, 0.6304], ["Si", 0.3131, 0.8922, 0.6506], ["O", 0.6611, 0.5937, 0.7594], ["Nb", 0.2147, 0.3469, 0.7756], ["O", 0.6345, 0.0589, 0.7441], ["O", 0.4053, 0.3897, 0.7773], ["O", 0.7077, 0.4456, 0.9069], ["Nb", 0.3142, 0.4203, 0.935], ["O", 0.6665, 0.8869, 0.9594], ["Nb", 0.8094, 0.1626, 0.7621], ["Si", 0.9928, 0.365, 0.8748], ["O", 0.0952, 0.0295, 0.6303], ["O", 0.6719, 0.3786, 0.9622], ["O", 0.5066, 0.737, 0.8738], ["Nb", 0.7721, 0.5035, 0.8698], ["O", 0.6757, 0.9883, 0.9009], ["O", 0.042, 0.9277, 0.8114], ["O", 0.6639, 0.8431, 0.6324], ["O", 0.8073, 0.7485, 0.9676], ["Nb", 0.0106, 0.1526, 0.9337], ["Si", 0.5267, 0.4439, 0.753], ["Nb", 0.4759, 0.7535, 0.6603], ["O", 0.8723, 0.6342, 0.7271], ["Nb", 0.1095, 0.576, 0.7734], ["O", 0.3837, 0.6646, 0.6279], ["Nb", 0.0122, 0.0433, 0.7422], ["Si", 0.0168, 0.6544, 0.9367], ["N", 0.1548, 0.3378, 0.9583], ["O", 0.9424, 0.2859, 0.6796], ["O", 0.4502, 0.467, 0.7262], ["O", 0.5197, 0.0389, 0.9627], ["O", 0.0683, 0.2724, 0.628], ["O", 0.3779, 0.1981, 0.6293], ["N", 0.1975, 0.2339, 0.9127]]}, "structure_after_r2scan": {"lattice_angstrom": [[9.567, 5.524, 0.0], [-9.567, 5.524, 0.0], [0.0, 0.0, 47.305]], "sites_fractional": [["Ga", 0.0022, 0.4994, 0.5917], ["Ga", 0.1664, 0.8286, 0.5923], ["Ga", 0.0097, 0.001, 0.5933], ["Ga", 0.1535, 0.3256, 0.5931], ["Ga", 0.3356, 0.6649, 0.5912], ["Ga", 0.3389, 0.1694, 0.5904], ["Ga", 0.5001, 0.497, 0.5942], ["Ga", 0.6659, 0.8313, 0.5927], ["Ga", 0.4961, 0.9979, 0.5947], ["Ga", 0.6757, 0.3395, 0.594], ["Ga", 0.8369, 0.6666, 0.5942], ["Ga", 0.8285, 0.163, 0.5943], ["N", 0.1695, 0.6637, 0.5784], ["N", 0.3322, 0.9988, 0.5791], ["N", 0.1706, 0.1695, 0.579], ["N", 0.3291, 0.4911, 0.5805], ["N", 0.5025, 0.8357, 0.5791], ["N", 0.508, 0.3359, 0.5794], ["N", 0.6677, 0.6655, 0.5807], ["N", 0.8385, 0.9988, 0.5811], ["N", 0.6624, 0.1668, 0.5806], ["N", 0.8354, 0.5016, 0.5787], ["N", 0.0012, 0.8322, 0.5796], ["N", 0.9919, 0.3286, 0.5786], ["Ga", 0.1669, 0.6662, 0.5378], ["Ga", 0.3335, 0.9994, 0.5382], ["Ga", 0.167, 0.1673, 0.538], ["Ga", 0.3326, 0.4979, 0.5387], ["Ga", 0.5006, 0.8345, 0.5382], ["Ga", 0.5022, 0.3344, 0.5383], ["Ga", 0.6672, 0.6664, 0.5389], ["Ga", 0.8345, 0.0002, 0.539], ["Ga", 0.6656, 0.167, 0.539], ["Ga", 0.8331, 0.5001, 0.5381], ["Ga", 0.9999, 0.833, 0.5384], ["Ga", 0.9986, 0.3327, 0.538], ["N", 0.0, 0.5, 0.5247], ["N", 0.1667, 0.8333, 0.5247], ["N", 0.0, 0.0, 0.5247], ["N", 0.1667, 0.3333, 0.5247], ["N", 0.3333, 0.6667, 0.5247], ["N", 0.3333, 0.1667, 0.5247], ["N", 0.5, 0.5, 0.5247], ["N", 0.6667, 0.8333, 0.5247], ["N", 0.5, 0.0, 0.5247], ["N", 0.6667, 0.3333, 0.5247], ["N", 0.8333, 0.6667, 0.5247], ["N", 0.8333, 0.1667, 0.5247], ["Ga", 0.0, 0.5, 0.4833], ["Ga", 0.1667, 0.8333, 0.4833], ["Ga", 0.0, 0.0, 0.4833], ["Ga", 0.1667, 0.3333, 0.4833], ["Ga", 0.3333, 0.6667, 0.4833], ["Ga", 0.3333, 0.1667, 0.4833], ["Ga", 0.5, 0.5, 0.4833], ["Ga", 0.6667, 0.8333, 0.4833], ["Ga", 0.5, 0.0, 0.4833], ["Ga", 0.6667, 0.3333, 0.4833], ["Ga", 0.8333, 0.6667, 0.4833], ["Ga", 0.8333, 0.1667, 0.4833], ["N", 0.1667, 0.6667, 0.4698], ["N", 0.3333, 1.0, 0.4698], ["N", 0.1667, 0.1667, 0.4698], ["N", 0.3333, 0.5, 0.4698], ["N", 0.5, 0.8333, 0.4698], ["N", 0.5, 0.3333, 0.4698], ["N", 0.6667, 0.6667, 0.4698], ["N", 0.8333, 1.0, 0.4698], ["N", 0.6667, 0.1667, 0.4698], ["N", 0.8333, 0.5, 0.4698], ["N", 0.0, 0.8333, 0.4698], ["N", 1.0, 0.3333, 0.4698], ["Ga", 0.1667, 0.6667, 0.4284], ["Ga", 0.3333, 1.0, 0.4284], ["Ga", 0.1667, 0.1667, 0.4284], ["Ga", 0.3333, 0.5, 0.4284], ["Ga", 0.5, 0.8333, 0.4284], ["Ga", 0.5, 0.3333, 0.4284], ["Ga", 0.6667, 0.6667, 0.4284], ["Ga", 0.8333, 1.0, 0.4284], ["Ga", 0.6667, 0.1667, 0.4284], ["Ga", 0.8333, 0.5, 0.4284], ["Ga", 0.0, 0.8333, 0.4284], ["Ga", 1.0, 0.3333, 0.4284], ["N", 0.0, 0.5, 0.4149], ["N", 0.1667, 0.8333, 0.4149], ["N", 0.0, 0.0, 0.4149], ["N", 0.1667, 0.3333, 0.4149], ["N", 0.3333, 0.6667, 0.4149], ["N", 0.3333, 0.1667, 0.4149], ["N", 0.5, 0.5, 0.4149], ["N", 0.6667, 0.8333, 0.4149], ["N", 0.5, 0.0, 0.4149], ["N", 0.6667, 0.3333, 0.4149], ["N", 0.8333, 0.6667, 0.4149], ["N", 0.8333, 0.1667, 0.4149], ["Ga", 0.0, 0.5, 0.3735], ["Ga", 0.1667, 0.8333, 0.3735], ["Ga", 0.0, 0.0, 0.3735], ["Ga", 0.1667, 0.3333, 0.3735], ["Ga", 0.3333, 0.6667, 0.3735], ["Ga", 0.3333, 0.1667, 0.3735], ["Ga", 0.5, 0.5, 0.3735], ["Ga", 0.6667, 0.8333, 0.3735], ["Ga", 0.5, 0.0, 0.3735], ["Ga", 0.6667, 0.3333, 0.3735], ["Ga", 0.8333, 0.6667, 0.3735], ["Ga", 0.8333, 0.1667, 0.3735], ["N", 0.1667, 0.6667, 0.36], ["N", 0.3333, 1.0, 0.36], ["N", 0.1667, 0.1667, 0.36], ["N", 0.3333, 0.5, 0.36], ["N", 0.5, 0.8333, 0.36], ["N", 0.5, 0.3333, 0.36], ["N", 0.6667, 0.6667, 0.36], ["N", 0.8333, 1.0, 0.36], ["N", 0.6667, 0.1667, 0.36], ["N", 0.8333, 0.5, 0.36], ["N", 0.0, 0.8333, 0.36], ["N", 1.0, 0.3333, 0.36], ["H", 0.3333, 1.0, 0.3384], ["H", 0.1667, 0.1667, 0.3384], ["H", 0.3333, 0.5, 0.3384], ["H", 0.5, 0.8333, 0.3384], ["H", 0.6667, 0.6667, 0.3384], ["H", 0.6667, 0.1667, 0.3384], ["H", 0.8333, 0.5, 0.3384], ["H", 0.0, 0.8333, 0.3384], ["H", 1.0, 0.3333, 0.3384], ["Ga", 0.0024, 0.5164, 0.0005], ["Ga", 0.1542, 0.8163, 0.0001], ["Ga", 0.9997, 0.9996, 0.9997], ["Ga", 0.1652, 0.3385, 0.9976], ["Ga", 0.3365, 0.6723, 0.0016], ["Ga", 0.3314, 0.1663, 0.006], ["Ga", 0.4968, 0.4974, 0.9989], ["Ga", 0.6697, 0.8349, 0.9978], ["Ga", 0.5013, 0.9986, 0.0006], ["Ga", 0.6679, 0.3342, 0.9991], ["Ga", 0.8302, 0.6701, 0.0008], ["Ga", 0.8366, 0.1671, 0.9986], ["N", 0.1702, 0.6664, 0.0165], ["N", 0.3267, 0.9935, 0.0113], ["N", 0.166, 0.1706, 0.0133], ["N", 0.3319, 0.501, 0.0129], ["N", 0.5057, 0.8367, 0.0142], ["N", 0.5002, 0.332, 0.0137], ["N", 0.6577, 0.6645, 0.0138], ["N", 0.8354, 0.0012, 0.0135], ["N", 0.6696, 0.1689, 0.0131], ["N", 0.8312, 0.503, 0.0135], ["N", 0.0007, 0.836, 0.0142], ["N", 0.9984, 0.3411, 0.0115], ["Ga", 0.1671, 0.6661, 0.0563], ["Ga", 0.3322, 0.9971, 0.0549], ["Ga", 0.1646, 0.1673, 0.0551], ["Ga", 0.3331, 0.5001, 0.0542], ["Ga", 0.5018, 0.8335, 0.0548], ["Ga", 0.502, 0.3353, 0.0553], ["Ga", 0.6647, 0.6669, 0.0545], ["Ga", 0.8327, 0.9995, 0.0544], ["Ga", 0.6682, 0.1676, 0.0543], ["Ga", 0.8333, 0.5006, 0.0547], ["Ga", 1.0, 0.834, 0.055], ["Ga", 0.9996, 0.3346, 0.0538], ["N", 0.0, 0.5, 0.0684], ["N", 0.1667, 0.8333, 0.0684], ["N", 0.0, 0.0, 0.0684], ["N", 0.1667, 0.3333, 0.0684], ["N", 0.3333, 0.6667, 0.0684], ["N", 0.3333, 0.1667, 0.0684], ["N", 0.5, 0.5, 0.0684], ["N", 0.6667, 0.8333, 0.0684], ["N", 0.5, 0.0, 0.0684], ["N", 0.6667, 0.3333, 0.0684], ["N", 0.8333, 0.6667, 0.0684], ["N", 0.8333, 0.1667, 0.0684], ["Ga", 0.0, 0.5, 0.1098], ["Ga", 0.1667, 0.8333, 0.1098], ["Ga", 0.0, 0.0, 0.1098], ["Ga", 0.1667, 0.3333, 0.1098], ["Ga", 0.3333, 0.6667, 0.1098], ["Ga", 0.3333, 0.1667, 0.1098], ["Ga", 0.5, 0.5, 0.1098], ["Ga", 0.6667, 0.8333, 0.1098], ["Ga", 0.5, 0.0, 0.1098], ["Ga", 0.6667, 0.3333, 0.1098], ["Ga", 0.8333, 0.6667, 0.1098], ["Ga", 0.8333, 0.1667, 0.1098], ["N", 0.1667, 0.6667, 0.1233], ["N", 0.3333, 1.0, 0.1233], ["N", 0.1667, 0.1667, 0.1233], ["N", 0.3333, 0.5, 0.1233], ["N", 0.5, 0.8333, 0.1233], ["N", 0.5, 0.3333, 0.1233], ["N", 0.6667, 0.6667, 0.1233], ["N", 0.8333, 1.0, 0.1233], ["N", 0.6667, 0.1667, 0.1233], ["N", 0.8333, 0.5, 0.1233], ["N", 0.0, 0.8333, 0.1233], ["N", 1.0, 0.3333, 0.1233], ["Ga", 0.1667, 0.6667, 0.1647], ["Ga", 0.3333, 1.0, 0.1647], ["Ga", 0.1667, 0.1667, 0.1647], ["Ga", 0.3333, 0.5, 0.1647], ["Ga", 0.5, 0.8333, 0.1647], ["Ga", 0.5, 0.3333, 0.1647], ["Ga", 0.6667, 0.6667, 0.1647], ["Ga", 0.8333, 1.0, 0.1647], ["Ga", 0.6667, 0.1667, 0.1647], ["Ga", 0.8333, 0.5, 0.1647], ["Ga", 0.0, 0.8333, 0.1647], ["Ga", 1.0, 0.3333, 0.1647], ["N", 0.0, 0.5, 0.1782], ["N", 0.1667, 0.8333, 0.1782], ["N", 0.0, 0.0, 0.1782], ["N", 0.1667, 0.3333, 0.1782], ["N", 0.3333, 0.6667, 0.1782], ["N", 0.3333, 0.1667, 0.1782], ["N", 0.5, 0.5, 0.1782], ["N", 0.6667, 0.8333, 0.1782], ["N", 0.5, 0.0, 0.1782], ["N", 0.6667, 0.3333, 0.1782], ["N", 0.8333, 0.6667, 0.1782], ["N", 0.8333, 0.1667, 0.1782], ["Ga", 0.0, 0.5, 0.2196], ["Ga", 0.1667, 0.8333, 0.2196], ["Ga", 0.0, 0.0, 0.2196], ["Ga", 0.1667, 0.3333, 0.2196], ["Ga", 0.3333, 0.6667, 0.2196], ["Ga", 0.3333, 0.1667, 0.2196], ["Ga", 0.5, 0.5, 0.2196], ["Ga", 0.6667, 0.8333, 0.2196], ["Ga", 0.5, 0.0, 0.2196], ["Ga", 0.6667, 0.3333, 0.2196], ["Ga", 0.8333, 0.6667, 0.2196], ["Ga", 0.8333, 0.1667, 0.2196], ["N", 0.1667, 0.6667, 0.2331], ["N", 0.3333, 1.0, 0.2331], ["N", 0.1667, 0.1667, 0.2331], ["N", 0.3333, 0.5, 0.2331], ["N", 0.5, 0.8333, 0.2331], ["N", 0.5, 0.3333, 0.2331], ["N", 0.6667, 0.6667, 0.2331], ["N", 0.8333, 1.0, 0.2331], ["N", 0.6667, 0.1667, 0.2331], ["N", 0.8333, 0.5, 0.2331], ["N", 0.0, 0.8333, 0.2331], ["N", 1.0, 0.3333, 0.2331], ["H", 0.3333, 1.0, 0.2547], ["H", 0.1667, 0.1667, 0.2547], ["H", 0.3333, 0.5, 0.2547], ["H", 0.5, 0.8333, 0.2547], ["H", 0.6667, 0.6667, 0.2547], ["H", 0.6667, 0.1667, 0.2547], ["H", 0.8333, 0.5, 0.2547], ["H", 0.0, 0.8333, 0.2547], ["H", 1.0, 0.3333, 0.2547], ["O", 0.1171, 0.2612, 0.8078], ["Si", 0.7294, 0.9843, 0.6502], ["Si", 0.9836, 0.6241, 0.7097], ["O", 0.1535, 0.3904, 0.8677], ["Si", 0.8852, 0.5321, 0.645], ["O", 0.3686, 0.0247, 0.7243], ["O", 0.1169, 0.0076, 0.7154], ["O", 0.1971, 0.8376, 0.8291], ["O", 0.943, 0.4631, 0.8782], ["O", 0.2407, 0.52, 0.7765], ["O", 0.1307, 0.2184, 0.6768], ["Nb", 0.5654, 0.3876, 0.6599], ["O", 0.326, 0.7254, 0.9661], ["O", 0.1317, 0.1218, 0.7669], ["Si", 0.5219, 0.8718, 0.8824], ["Nb", 0.6925, 0.1611, 0.8352], ["Nb", 0.338, 0.9994, 0.8479], ["O", 0.8724, 0.0396, 0.7764], ["O", 0.4299, 0.5899, 0.683], ["Si", 0.5519, 0.6034, 0.8841], ["O", 0.4512, 0.8387, 0.9176], ["O", 0.9133, 0.6494, 0.8445], ["O", 0.6175, 0.9244, 0.676], ["N", 0.8766, 0.2266, 0.8513], ["N", 0.6383, 0.9949, 0.8546], ["Nb", 0.9947, 0.3354, 0.7154], ["O", 0.1217, 0.7769, 0.7108], ["O", 0.8439, 0.1449, 0.9593], ["O", 0.815, 0.9454, 0.8346], ["O", 0.8684, 0.6579, 0.632], ["O", 0.9163, 0.4708, 0.9392], ["O", 0.6902, 0.3305, 0.8493], ["O", 0.3721, 0.3009, 0.6779], ["Nb", 0.8408, 0.0487, 0.8719], ["N", 0.6565, 0.6782, 0.9126], ["N", 0.2619, 0.9849, 0.6726], ["O", 0.0423, 0.6784, 0.9712], ["O", 0.1604, 0.4619, 0.6932], ["O", 0.4519, 0.9626, 0.6329], ["O", 0.1386, 0.7284, 0.7749], ["Nb", 0.6593, 0.0225, 0.9399], ["O", 0.4532, 0.451, 0.9612], ["Si", 0.9946, 0.202, 0.6584], ["Nb", 0.2355, 0.2591, 0.8741], ["Nb", 0.5668, 0.1715, 0.7232], ["N", 0.0461, 0.1094, 0.8567], ["O", 0.7906, 0.2724, 0.7277], ["O", 0.4112, 0.4469, 0.8898], ["O", 0.9859, 0.324, 0.7618], ["Si", 0.3145, 0.7105, 0.9325], ["O", 0.0134, 0.0151, 0.9611], ["O", 0.1612, 0.3162, 0.7308], ["O", 0.7216, 0.3886, 0.6364], ["Si", 0.807, 0.6702, 0.7542], ["O", 0.6508, 0.5655, 0.8639], ["O", 0.5749, 0.2255, 0.6872], ["O", 0.8874, 0.0328, 0.6604], ["Nb", 0.2211, 0.1193, 0.6559], ["O", 0.1763, 0.8053, 0.6299], ["O", 0.9499, 0.2327, 0.9014], ["O", 0.3125, 0.5688, 0.9231], ["O", 0.4863, 0.0895, 0.8246], ["Nb", 0.2975, 0.4066, 0.6976], ["O", 0.7034, 0.2044, 0.9239], ["Nb", 0.0192, 0.7241, 0.8123], ["Si", 0.2202, 0.9449, 0.7076], ["O", 0.9418, 0.7166, 0.9199], ["O", 0.5231, 0.4829, 0.6322], ["O", 0.6575, 0.5181, 0.6834], ["O", 0.9296, 0.5574, 0.6787], ["O", 0.5525, 0.3057, 0.7461], ["O", 0.9968, 0.5197, 0.8071], ["O", 0.7357, 0.1775, 0.795], ["Si", 0.7475, 0.3625, 0.9331], ["O", 0.8577, 0.8314, 0.7457], ["O", 0.8749, 0.6618, 0.7834], ["O", 0.3294, 0.7865, 0.673], ["O", 0.1665, 0.6952, 0.9226], ["O", 0.0267, 0.5252, 0.7292], ["O", 0.9913, 0.4942, 0.6299], ["Nb", 0.8154, 0.7905, 0.9305], ["O", 0.9079, 0.117, 0.7243], ["O", 0.3975, 0.9098, 0.8735], ["N", 0.3104, 0.1474, 0.8609], ["N", 0.9039, 0.9816, 0.909], ["Nb", 0.9887, 0.0488, 0.8191], ["O", 0.7533, 0.1123, 0.6302], ["Si", 0.3056, 0.887, 0.6505], ["O", 0.6405, 0.5746, 0.7587], ["Nb", 0.2049, 0.3298, 0.7747], ["O", 0.6132, 0.0411, 0.7438], ["O", 0.3929, 0.3694, 0.7786], ["O", 0.7111, 0.4329, 0.9065], ["Nb", 0.315, 0.4076, 0.9344], ["O", 0.6775, 0.874, 0.9592], ["Nb", 0.7907, 0.1423, 0.7609], ["Si", 0.9948, 0.3498, 0.8748], ["O", 0.0828, 0.0206, 0.6302], ["O", 0.6645, 0.3551, 0.9616], ["O", 0.5083, 0.7198, 0.8732], ["Nb", 0.7788, 0.4929, 0.8692], ["O", 0.674, 0.9659, 0.9013], ["O", 0.0247, 0.9066, 0.8097], ["O", 0.6523, 0.8337, 0.6325], ["O", 0.7989, 0.711, 0.9662], ["Nb", 0.0138, 0.1409, 0.9331], ["Si", 0.5085, 0.4231, 0.753], ["Nb", 0.4658, 0.7442, 0.6609], ["O", 0.8557, 0.6136, 0.7277], ["Nb", 0.0831, 0.5442, 0.7734], ["O", 0.3704, 0.6571, 0.6288], ["Nb", 0.9892, 0.0219, 0.7416], ["Si", 0.0145, 0.6421, 0.9367], ["N", 0.1561, 0.3278, 0.9581], ["O", 0.9225, 0.2692, 0.6785], ["O", 0.4249, 0.4412, 0.727], ["O", 0.5231, 0.0194, 0.9624], ["O", 0.0649, 0.2658, 0.6285], ["O", 0.3656, 0.191, 0.6297], ["N", 0.1991, 0.2169, 0.9133]]}, "definitions": "The barrier for holes is the channel's valence edge less the insulator's, and that for electrons is the insulator's conduction edge less the channel's. By our own rule, the glass's valence edge passes over one filled level for every 20 anions, which in oxides usually puts it 0.2 to 0.7 eV under the highest, and with nitrogen can put it further. Its conduction edge passes over up to as many empty levels that are spread over fewer than ten atoms.", "run_times": ["r²SCAN and HSE06 on the channel's crystal (4 atoms): 11 s on 16 vCPUs (Intel Xeon).", "melt, quench and vibrations of the glass with PET-MAD, 6 runs (102 atoms): 2,163 to 2,194 s each on 4 vCPUs (AMD EPYC).", "r²SCAN relaxation of the glass in the DFT code, 6 runs (102 atoms): 288 to 821 s each on 16 vCPUs (Intel Xeon).", "levels of the glass in the DFT code, once with HSE06 and twice with dielectric-dependent PBE0, 6 runs (102 atoms): 334 to 805 s each on 16 vCPUs (Intel Xeon).", "melt and quench of the insulator on the channel with PET-MAD, 10 runs (288 atoms): 973 to 1,496 s each on 16 vCPUs (AMD EPYC, Intel Xeon).", "r²SCAN relaxation of the stack in the DFT code, 10 runs (378 atoms): 355 to 1,874 s each on 16 vCPUs (Intel Xeon)."]}